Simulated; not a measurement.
{"formula": "ZrAuZnGa", "space_group": "Pmmm", "property": "orbital make-up of the electronic states", "method": {"name": "r²SCAN, with Löwdin's projections of the states", "program": "our DFT code", "known_error": "In our tests on 61 crystals, our DFT code and VASP agreed within 0.05 eV on a centre and 1 point on a share nine times in ten, but another choice of orbitals often changes a share by 10 to 60% of itself, and typically moves a centre by 0.1 eV, or by 0.3 for an early metal's d and 0.7 for a metal's p."}, "notes": ["Our DFT code projects the states on free atoms' orbitals, made orthogonal by Löwdin's method, and our own script averages over energy, so counts and shares are approximate.", "A shell's centre is the mean energy of the middle 80% of its filled states, over all its element's atoms, and its marks are the means around their 10% and 90% points. Its count includes its share of the bonds, so a formally empty shell has one too.", "In our tests against measurement (in arXiv:1505.05245 and arXiv:2007.11150), r²SCAN put the d states of Zn and Cd 1.6 to 3.2 eV too high.", "Energies are from the Fermi level, and states are counted down to −12 eV, or −17 for Zr 4d, Zn 3d, Ga 4s and Ga 4p. A shell may have gaps between its marks, so its centre is a mean and needn't be a level. Weight in a distant band can pull a mark far out, and the centre too.", "Densities of states are of both spins, and are converged to about 5%, except beside narrow peaks and in dips. Those at the Fermi level are averaged over about 0.1 eV, so beside a steep edge they take in its tail.", "The rest of the states lies in shells that aren't named, such as most elements' outer s, or in no orbital, as between the atoms. Most metals' empty p shells aren't projected on, so their neighbours' counts and shares take in part of that weight.", "These states are calculated without spin–orbit coupling, which would split Au 5d."], "structure": {"cell": {"a": 4.047, "b": 4.027, "c": 4.242}, "sites": [["Zr", "1a", 0, 0, 0], ["Au", "1d", 0.5, 0, 0.5], ["Zn", "1g", 0, 0.5, 0.5], ["Ga", "1f", 0.5, 0.5, 0]], "relaxed_in": "r²SCAN", "starting_structure": "a calculated one from the Alexandria database"}, "values": {"filled_shells": {"Zr 4d": {"electrons_per_atom": 3.4, "centre_eV": -2.11, "lower_mark_eV": -6.3, "upper_mark_eV": -0.3}, "Au 5d": {"electrons_per_atom": 9.6, "centre_eV": -5.0, "lower_mark_eV": -6.2, "upper_mark_eV": -3.3}, "Zn 3d": {"electrons_per_atom": 10.0, "centre_eV": -7.29, "lower_mark_eV": -7.5, "upper_mark_eV": -6.7}, "Ga 4s": {"electrons_per_atom": 1.3, "centre_eV": -6.32, "lower_mark_eV": -8.7, "upper_mark_eV": -2.2}, "Ga 4p": {"electrons_per_atom": 2.6, "centre_eV": -3.04, "lower_mark_eV": -6.8, "upper_mark_eV": -0.6}}, "states_at_the_fermi_level_per_eV_per_atom": 0.44, "mean_states_per_eV_per_atom_in_ranges_from_the_fermi_level": {"−1.5 to 0 eV": 0.59, "−0.3 to 0 eV": 0.47, "0 to 0.3 eV": 0.44, "0 to 1.5 eV": 0.34}, "shares_at_the_fermi_level_percent": {"Zr 4d": 60, "Ga 4p": 14, "Au 5d": 8, "Ga 4s": 1, "Zn 3d": 1, "the rest": 16}, "states_at_the_fermi_level_per_eV_per_atom_of_its_element": {"Zr 4d": 1.04, "Au 5d": 0.15, "Zn 3d": 0.01, "Ga 4s": 0.011, "Ga 4p": 0.25}}, "ground_state": {"method": "r²SCAN", "program": "our DFT code", "energy_above_hull_meV_per_atom": 66, "magnetic_order": "none"}, "notes_on_the_results": {"notes": ["Within 1.5 eV of the Fermi level the density of states, per eV and atom and averaged over about 0.1 eV, is highest (0.67) at −0.80 eV. It stays above half of that from −2.78 to +0.53 eV, which reaches beyond those 1.5 eV. Within 1.5 eV of the Fermi level it is lowest (0.25) at the upper end of that range."]}, "run_times": {"this_property": ["Our DFT code, r²SCAN single point with density of states (4 atoms, 9×9×9 k-mesh, 16×16×16 k-mesh for the density of states): 23 s on 4 vCPUs (AMD EPYC)."]}}